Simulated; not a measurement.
{"formula": "BaCuP", "space_group": "P-6m2", "property": "band gap", "method": {"name": "HSE06, without phonons or spin–orbit coupling, but for the values that name the coupling", "program": "dft", "known_error": "In our tests on 80 compounds of Cu or Ag, HSE06 missed the measured gap by 0.35 eV on average, and was usually too narrow."}, "notes": ["HSE06's band edges were sought on its k-mesh, at points where the ground state's bands lie at or near their edges, and where its own levels pointed to a narrower gap. So a place that symmetry doesn't fix is usually taken from those bands, and is only rough.", "The change that spin–orbit coupling makes to the gap is from HSE06 made self-consistent with it.", "Coordinates of k are in the reciprocal axes of the conventional cell."], "caution": "The crystal's structure or ground state is in some doubt; see the notes after the results.", "structure": {"cell": {"a": 4.18, "c": 23.068}, "sites": [["Ba", "1a", 0, 0, 0], ["Ba", "2g", 0, 0, 0.1999], ["Ba", "2g", 0, 0, 0.3998], ["Cu", "1d", "1/3", "2/3", 0.5], ["Cu", "2h", "1/3", "2/3", 0.2997], ["Cu", "2i", "2/3", "1/3", 0.1001], ["P", "1f", "2/3", "1/3", 0.5], ["P", "2h", "1/3", "2/3", 0.1], ["P", "2i", "2/3", "1/3", 0.2999]], "relaxed_in": "r²SCAN", "starting_structure": "a calculated one from the Open Quantum Materials Database"}, "values": {"band_gap_eV": 0.31, "gap_type": "indirect", "valence_top_at": "A", "conduction_bottom_at": "M", "least_direct_gap_eV": 0.74, "least_direct_gap_at": "near k = (0, 0, 0.07)", "band_gap_with_spin_orbit_eV": 0.3, "least_direct_gap_with_spin_orbit_eV": 0.73}, "ground_state": {"method": "r²SCAN", "program": "dft", "energy_above_hull_meV_per_atom": 0, "band_gap_eV": 0.0, "magnetic_order": "none"}, "notes_on_the_results": {"notes": ["The remaining notes are on the crystal's structure and ground state.", "The ground state's bands, in r²SCAN, touch or overlap only slightly, and that functional can close a real gap."]}, "run_times": {"this_property": ["HSE06 single point with band energies, 6 runs (15 atoms): from 51 s (27 k-points, bands at 4 k-points) to 3.0 min (98 k-points, bands at 4 k-points) on 16 vCPUs (Intel Xeon), summing to 12 min.", "r²SCAN+SOC single point with band energies (15 atoms, 128 k-points, with a search for the band edges over many further k-points): 53 s on 16 vCPUs (Intel Xeon).", "HSE06+SOC single point with band energies, 3 runs (15 atoms, 27 k-points): from 5.0 min (bands at 4 k-points) to 9.5 min (bands at 5 k-points) on 32 vCPUs (Intel Xeon), summing to 20 min.", "Together these used 14 vCPU-hours."]}}